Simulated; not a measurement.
{"formula": "CoInSn2Te", "space_group": "P4/mmm", "property": "Mössbauer parameters", "of": {"nucleus": "119Sn"}, "method": {"name": "r²SCAN+rVV10", "program": "dft", "known_error": "In our tests its isomer shifts missed 27 measured ones by 0.12 mm/s on average, and its splittings were typically a quarter off, and too large for tin(II)."}, "notes": ["The parameters are for atoms at rest. Velocities are for the γ ray of 23.87 keV. The splitting has the sign of eQVzz, for the excited level's tabulated quadrupole moment Q of −132 mb (Stone, IAEA, INDC(NDS)-0833, 2021).", "The isomer shift is against CaSnO₃ or SnO₂, from the density at the nucleus by a straight line that is fitted to the measured shifts of 27 sites. How well it ranks similar crystals hasn't been tested.", "Spin–orbit coupling is left out, which can move the gradients at and beside In, Sn and Te. In our tests it moved some heavy elements' by next to nothing, and Bi's in Bi₂Se₃ by over half.", "The remaining notes are on the crystal's structure and ground state.", "r²SCAN puts the magnetic metals Cr, Fe and Co too low in energy beside many of their compounds, so this crystal's energy above the hull may be too high."], "values": {"sites": {"Sn": {"isomer_shift_mm_per_s": 2.69, "quadrupole_splitting_mm_per_s": 4.45, "Vzz_1e21_V_per_m2": -53.6, "asymmetry": 0.06, "Vzz_axis": "at right angles to c (towards a neighbouring Co)"}}}, "structure": {"cell": {"a": 4.908, "c": 5.029}, "sites": [["Co", "1a", 0, 0, 0], ["In", "1b", 0, 0, 0.5], ["Sn", "2f", 0, 0.5, 0], ["Te", "1d", 0.5, 0.5, 0.5]], "relaxed_in": "r²SCAN+rVV10", "starting_structure": "a calculated one from the Alexandria database"}, "ground_state": {"method": "r²SCAN+rVV10", "program": "dft", "energy_above_hull_meV_per_atom": 113, "magnetic_order": "none"}, "notes_on_the_results": {"notes": ["By Löwdin's projections, Sn's valence shell holds 1.61 s and 2.24 p electrons, of which the p orbital along the axis of Vzz holds 1.05 electrons, and the two across it 0.60 each on average. These counts move charge from anions to cations, so they compare only between sites with like neighbours, and to about 0.03 electron. In our tests such counts followed large changes of a gradient, but not always those of about 10%. In a few test crystals an s electron was worth about +3.6 mm/s of shift, and a p electron −0.4."]}, "run_times": {"this_property": ["r²SCAN+rVV10 single point with electric field gradients (5 atoms, 3,168 k-points): 16 s on 16 vCPUs (Intel Xeon).", "r²SCAN+rVV10 single point with electric field gradients (5 atoms, 1,458 k-points): 49 s on 4 vCPUs (Intel Xeon).", "r²SCAN+rVV10 single point (5 atoms, 686 k-points): 24 s on 4 vCPUs (Intel Xeon).", "Together these used 9.1 vCPU-minutes."]}}